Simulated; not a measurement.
{"formula": "Fe4Ni15Ir", "space_group": "P4/mmm", "property": "plasma frequency and Fermi velocity", "method": {"name": "r²SCAN", "program": "The DFT code and BoltzTraP2 26.3.1", "known_error": "In our tests on 28 metals, its plasma frequencies missed the measured ones by 13% in the median and were mostly too high, most of all in the magnets Fe and FeSn, at 1.7 and 2.6 times the measured."}, "notes": ["BoltzTraP2 interpolated the bands from 4300 irreducible k-points. The sums over the Fermi surface are at 300 K, without spin–orbit coupling. The plasma frequency is Drude's, unscreened. All electrons are taken to have one mean free path λ, which isn't calculated. Correlations that make electrons heavier are left out.", "These are the figures of the magnetic order that is given, and can change much with that order.", "The remaining notes are on the crystal's structure and ground state.", "r²SCAN puts the magnetic metals Cr, Fe and Co too low in energy beside many of their compounds, so one that has been made can seem unstable, most of all where that element is among its competing phases.", "The magnetic orders were compared without spin–orbit coupling, which is strong on Ir, and can change which is lowest.", "r²SCAN can give a metal moments that are too large, or that the real one lacks, and can choose the wrong order."], "structure": {"cell": {"a": 3.531, "c": 17.675}, "sites": [["Fe", "2g", 0, 0, 0.2037], ["Fe", "2g", 0, 0, 0.4011], ["Ni", "1c", 0.5, 0.5, 0], ["Ni", "2e", 0, 0.5, 0.5], ["Ni", "2h", 0.5, 0.5, 0.2029], ["Ni", "2h", 0.5, 0.5, 0.4011], ["Ni", "4i", 0, 0.5, 0.1043], ["Ni", "4i", 0, 0.5, 0.3022], ["Ir", "1a", 0, 0, 0]], "relaxed_in": "r²SCAN", "starting_structure": "a calculated one from the Alexandria database"}, "values": {"plasma_frequency_eV": 5.23, "rms_fermi_velocity_1e5_m_per_s": 3.91, "resistivity_times_mean_free_path_1e-16_ohm_m2": 10.2, "lowest_plasma_frequency_eV": 4.85, "highest_plasma_frequency_eV": 5.41, "resistivity_times_mean_free_path_along_best_axis_1e-16_ohm_m2": 9.06, "resistivity_times_mean_free_path_along_worst_axis_1e-16_ohm_m2": 13.6, "spin_polarisation_of_current_percent": 70}, "ground_state": {"method": "r²SCAN", "program": "dft", "energy_above_hull_meV_per_atom": 16, "magnetic_order": "ferromagnetic"}, "notes_on_the_results": {"notes": ["The plasma frequency is 5.41 eV in the ab plane and 4.85 along c, with a root mean square of 5.23.", "The resistivity times λ is 9.06 × 10⁻¹⁶ Ω m² in the ab plane and 13.6 along c, with a harmonic mean of 10.2.", "The mean plasma frequency is 4.83 eV for the majority spin and 2.01 eV for the minority spin, which add in squares. In these sums the two spins have 0.16 and 0.59 states per eV and atom, with root-mean-square velocities of 7.87 and 1.69 × 10⁵ m/s. With one relaxation time, the current's spin polarisation is 70%, in favour of the majority spin."]}, "run_times": {"this_property": ["r²SCAN single point with band energies, 50 runs (20 atoms, 1,014 k-points, spin-polarised): from 56 s to 3.3 min (both of those: bands at 187 k-points) on 16 vCPUs, summing to 1.7 h.", "BoltzTraP2, band interpolation and Boltzmann transport, 5 runs (20 atoms): from 29 s (39 bands, 56 irreducible k-points) to 60 s (45 bands, 1,600 irreducible k-points) on 4 vCPUs (AMD EPYC), summing to 3.4 min.", "BoltzTraP2, band interpolation and Boltzmann transport (20 atoms, 45 bands, 4,300 irreducible k-points): 2.3 min on 32 vCPUs (Intel Xeon).", "Together these used 28 vCPU-hours."]}}